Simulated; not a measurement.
{"material": "amorphous La₀.₇B₀.₃O₁.₅ on GaAs", "family": "amorphous insulators on silicon, germanium and other cubic channels", "design": {"channel": "GaAs", "host": "La", "guest": "B", "share": 0.3, "nitrogen": 0}, "what": "band alignment of amorphous La₀.₇B₀.₃O₁.₅ and GaAs(001), as the mean of 10 stacks", "method": "A stack is periodic, with two abrupt interfaces on GaAs(001), and has no native oxide, interlayer, hydrogen or fixed charge. Both of the channel's faces end in Ga. The insulator has just enough extra anions to take the electrons of the faces' cut bonds. The insulator was melted and quenched between the faces by the learned potential PET-MAD, with every mass set to 25 u, under restraints that keep the channel whole, its back bonds free of anions, the anions apart and the film unpolarised. Then r²SCAN relaxed it for up to about eight steps at one k-point, with the channel's inner planes held, and lined up the two sides by the potentials at their atoms. The insulator's edges are medians over 6 cells of the glass alone, which PET-MAD quenched and r²SCAN relaxed. They are from PBE0 with 1/ε∞ of exact exchange, in one snapshot of PET-MAD's zero-point and 300 K vibrations. The channel's edges are HSE06's at r²SCAN's lattice, with the valence edge raised as spin–orbit coupling raises r²SCAN's. The code is our DFT code, but for the channel's lattice and spin–orbit shift and the glass's ε∞, which are VASP's. The optical permittivity is from r²SCAN in VASP.", "check_against_measurements": {"summary": "This method failed its check, against internal photoemission from one group on 12 channels and photoemission from seven groups on silicon. Between channels, a change in the insulator's conduction edge over the channel's valence edge was 0.68 eV off (root mean square), where 0.5 was allowed and predicting no change gives 0.70. A change of insulator was 0.69 eV off for electrons, against 0.64, and 0.87 for holes, against 0.92. Without silica, both were about twice as far off as predicting no change. Against internal photoemission, the conduction edges of insulators other than silica lay 0.5 eV too low on silicon, on average, and 0.5 eV too high on germanium. Barriers for holes were 0.7 eV too high on average, and Al₂O₃'s and HfO₂'s on silicon 0.9 to 2.3 eV too high. Nine of the alloy channels weren't compared, SiGe among them. The channel's gap, which the barrier for electrons subtracts, is unchecked, as are the density, the permittivity and the bonds.", "properties": {}}, "caveats": ["The potential feels no long-range field, and it sets where the ions near the interface end up, and so the interface's dipole. Melting eight pairs again in r²SCAN moved their mean barriers by up to 0.7 eV, and the standard errors leave that out.", "A stack has a gap if r²SCAN gives it over 0.3 eV at its one k-point. The others are averaged in, and the mean is unsound if they are the majority.", "By our own rule, a cell is partly crystallised if its cations' strongest Bragg peak is over half a perfect crystal's. Glassy ones have 0.15 to 0.4 of it, and some lie between.", "The hybrid's gaps of these glasses can miss those of real films by about 2 eV either way. Silica's is 9.9 eV against a measured 8.9 (Afanas'ev and Stesmans, 2000)."], "against_photoemission": "This very pair wasn't compared. In the check's AlLaO₃ on GaAs, the insulator's conduction edge over the channel's valence edge is 0.48 eV above one group's measured value, and the barrier for holes is 0.13 eV below what follows from that group's gap of the insulator. This design may miss by another amount.", "percent_of_stacks_with_a_gap": 100.0, "channel_gap_ev": 1.231, "values": {"electron_barrier_ev": 2.252, "hole_barrier_ev": 2.517, "insulator_gap_ev": 6.001, "density_g_cm3": 5.44, "optical_permittivity": 3.713}, "standard_errors_of_sampling": {"electron_barrier_ev": 0.089, "hole_barrier_ev": 0.09, "insulator_gap_ev": 0.096, "density_g_cm3": 0.031, "optical_permittivity": 0.017}, "standard_deviation_between_stacks_ev": 0.222, "with_the_glass_edges_from": {"r2scan": {"electron_barrier_ev": 1.517, "hole_barrier_ev": 1.457}, "hse06": {"electron_barrier_ev": 1.925, "hole_barrier_ev": 2.135}, "dielectric_dependent_pbe0_at_rest": {"electron_barrier_ev": 2.349, "hole_barrier_ev": 2.643}}, "partly_crystallised_but_counted_with_the_rest": {"stacks": "0 of 10", "cells_of_the_glass": "0 of 6"}, "definitions": "The barrier for holes is the channel's valence edge less the insulator's, and that for electrons is the insulator's conduction edge less the channel's. By our own rule, the glass's valence edge passes over one filled level for every 20 anions, which in oxides usually puts it 0.2 to 0.7 eV under the highest, and with nitrogen can put it further. Its conduction edge passes over up to as many empty levels that are spread over fewer than ten atoms.", "run_times": ["r²SCAN and HSE06 on the channel's crystal in our DFT code (8 atoms): 46 s on 16 vCPUs (Intel Xeon).", "melt, quench and vibrations of the glass with PET-MAD, 6 runs (100 atoms): 1,218 to 2,133 s each on 4 vCPUs (AMD EPYC, Intel Xeon).", "r²SCAN relaxation of the glass in our DFT code, 6 runs (100 atoms): 133 to 934 s each on 16 vCPUs (AMD EPYC, Intel Xeon).", "levels of the glass in our DFT code, once with HSE06 and twice with dielectric-dependent PBE0, 6 runs (100 atoms): 219 to 405 s each on 16 vCPUs (AMD EPYC, Intel Xeon).", "melt and quench of the insulator on the channel with PET-MAD, 10 runs (225 atoms): 486 to 1,730 s each on 16 vCPUs (AMD EPYC, Intel Xeon).", "r²SCAN relaxation of the stack in our DFT code, 10 runs (225 atoms): 354 to 551 s each on 16 vCPUs (AMD EPYC)."]}